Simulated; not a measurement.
{"formula": "CaSn", "space_group": "Cmcm", "property": "relaxed structure and formation energy", "method": {"name": "r²SCAN", "program": "dft", "known_error": "On alloys and other crystals with few anions or none in our tests, it missed measured formation enthalpies by 0.05 eV per atom and volumes by 1.5% on average."}, "notes": ["A learned potential took the relaxation's first steps, and DFT finished it. No distortion of lower symmetry was looked for, except any that an order of spins or orbitals brings, so the crystal may be unstable against one.", "The values with spin–orbit coupling rest on a further run, with no atom moved. All the others leave it out.", "The hull is built from a list of measured and predicted phases of these elements, in the same method. Most of those were relaxed by a learned potential and then loosely by DFT, which in a few left the potential's cell as it was.", "The states at the Fermi level are averaged over about 0.1 eV.", "The formation energy is relative to fcc Ca and grey Sn.", "r²SCAN puts grey tin, the reference for Sn, about 0.1 eV per atom too far below white tin, the metal (against the real difference in Mehl et al., arXiv:2010.07168). So a metal's formation energy can be about 0.1 eV too high for each Sn atom, as our fit to measured intermetallics also finds, with a wide scatter. That changes its energy above the hull only where elemental Sn is a competing phase."], "structure": {"cell": {"a": 4.818, "b": 11.521, "c": 4.37}, "sites": [["Ca", "4c", 0, 0.1335, 0.25], ["Sn", "4c", 0, 0.4155, 0.25]], "relaxed_in": "r²SCAN", "before_relaxation": {"source": "a calculated one from the Materials Project", "space_group": "Cmcm", "cell": {"a": 4.828, "b": 11.507, "c": 4.383}, "sites": [["Ca", "4c", 0, 0.1333, 0.25], ["Sn", "4c", 0, 0.4157, 0.25]]}}, "values": {"formation_energy_eV_per_atom": -0.75, "energy_above_hull_meV_per_atom": 0, "cohesive_energy_eV_per_atom": 3.42, "band_gap_eV": 0.0, "states_at_fermi_level_per_eV_per_atom": 0.41, "unenhanced_sommerfeld_coefficient_mJ_per_K2_per_mol_of_atoms": 0.96, "density_g_per_cm3": 4.35, "volume_Å3_per_atom": 30.32, "magnetic_order": "none", "formation_energy_with_spin_orbit_eV_per_atom": -0.751, "band_gap_with_spin_orbit_eV": 0.0, "states_at_fermi_level_with_spin_orbit_per_eV_per_atom": 0.41, "dimensions_of_bonding": 3, "is_polar": false, "nearest_neighbours_Å": {"Sn–Sn": 2.93, "Ca–Sn": 3.25}, "neighbours": {"Ca": "7 Sn (1 at 3.25, 4 at 3.30 and 2 at 3.48 Å) and 2 Ca at 3.77 Å", "Sn": "2 Sn at 2.93 Å (97° apart) and 7 Ca (1 at 3.25, 4 at 3.30 and 2 at 3.48 Å)"}, "lowest_mixture_of_other_formulas": [{"formula": "Ca7Sn6", "space_group": "Pnma", "share_of_atoms": 0.812, "formation_energy_eV_per_atom": -0.742, "structure_is_from": "the Materials Project"}, {"formula": "CaSn2", "space_group": "R-3m", "share_of_atoms": 0.188, "formation_energy_eV_per_atom": -0.548, "structure_is_by_analogy": true}], "energy_above_that_mixture_meV_per_atom": -44}, "measured": ["Measured: formation enthalpy -38 kcal/mol (298 K)."], "notes_on_the_results": {"notes": ["Learned potentials relaxed some other structures of this formula and put them higher, and DFT didn't calculate them. The nearest is in space group P4/mmm, and is estimated to lie about 70 meV per atom higher.", "The relaxed crystal is itself among the listed phases, one from the Materials Project, and the Materials Project or the COD lists a sample in its space group.", "No moments survive from a start with parallel spins."]}, "run_times": {"relaxation_and_ground_state": ["r²SCAN single point, 3 runs (4 atoms): from 2 s (256 k-points, light settings) to 7 s (256 k-points, spin-polarised, light settings) on 4 vCPUs (AMD EPYC), summing to 14 s.", "r²SCAN relaxation (4 atoms, 336 k-points, 6 steps): 18 s on 4 vCPUs (AMD EPYC).", "r²SCAN relaxation (4 atoms, 1,760 k-points, 4 steps): 32 s on 16 vCPUs (Intel Xeon).", "r²SCAN single point with band energies (4 atoms, 420 k-points, bands at 304 k-points): 9 s on 4 vCPUs (AMD EPYC).", "r²SCAN single point with density of states (4 atoms, 1,296 k-points): 14 s on 4 vCPUs (AMD EPYC).", "r²SCAN+SOC single point with density of states (4 atoms, 1,296 k-points): 33 s on 16 vCPUs (AMD EPYC).", "Together these used 21 vCPU-minutes."]}}